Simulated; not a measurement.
{"material": "amorphous Zr₅₂Ge₄₈ oxide", "family": "optical oxide films and glasses", "design": {"base": "Zr", "second": "Ge", "second_percent": 48, "third": null, "third_percent": 0, "fourth": null, "fourth_percent": 0}, "nominal_atomic_percent": {"Ge": 16.0, "O": 66.67, "Zr": 17.33}, "method": "One cell of this glass, which learned potentials quenched from the melt and DFT then relaxed. One cell's values scatter about the glass's. Springs kept the hot anions from pairing. So fast a quench leaves more disorder than a real glass has, and the composition may really crystallise or unmix. VASP then calculated the cells in r²SCAN+rVV10 at one k-point, without spin. A cell counts as relaxed if no force is over 0.15 eV/Å. A learned potential proposes how the ions follow a strain or a field, and directions in which it slides are pinned. That can leave one cell's modulus a fifth too high. The moduli are Voigt's averages, an upper bound. Neighbours are counted within 1.32 times the cation's usual distance to its three nearest anions, and their means are over the cations. The mean bond length averages each kind of bond's median. The formation energy is from the elements' crystals and molecules, whose runs had their own cutoff and k-meshes, with no correction. The electrons' responses are plain r²SCAN's. The spectrum is of independent electrons on a finer mesh, with the empty bands raised by HSE06's shift. Tauc's line is fitted where α is 30,000 to 200,000 per cm, and no gap is given where it ends well below the cells' lowest transitions. The index is at 633 nm, from ε∞ in a finite field, with that spectrum's dispersion.", "check_against_measurements": {"summary": "Against measurements on dense films and bulk glasses of oxides and oxynitrides, this method's mean error, and its root-mean-square error in a change, were: density 1% low and 5% (45 cases); Young's modulus 18% low and 21% (29 cases); index 1% high and 3% (34 cases); dielectric constant κ 3% low and 37% (76 cases); Tauc gap 13% low and 23% (31 cases, and 1 with no value). Over amorphous materials of all sorts, they were 1% high and 2% for 50 bond lengths, and 1% high and 13% for 53 coordination numbers. No formation energy or thermal conductivity was compared.", "properties": {"density": {"bar": "met", "least_change_taken_as_resolved": "12%"}, "Young's modulus": {"bar": "missed, with an error in a change of 21% (23% among films), against a bar of 11% and 64% for predicting no change", "least_change_taken_as_resolved": "26%"}, "refractive index": {"bar": "missed, with an error in a change of 4.1% among films, against a bar of 3.5% and 19% for predicting no change", "least_change_taken_as_resolved": "7%"}, "dielectric constant κ": {"bar": "missed, with an error in a change of 37% (45% among films), against a bar of 15% and 90% for predicting no change", "least_change_taken_as_resolved": "57%"}, "Tauc gap": {"bar": "missed, with an error in a change of 23%, against a bar of 9% and 39% for predicting no change", "least_change_taken_as_resolved": "26%"}, "mean bond length": {"bar": "missed, with an error in a change of 2.7% among films, against a bar of 2% and 22% for predicting no change", "least_change_taken_as_resolved": "4%"}, "mean coordination number": {"bar": "missed, with an error in a change of 13% (15% among films), against a bar of 10% and 69% for predicting no change", "least_change_taken_as_resolved": "17%"}}}, "known_limit": "In the comparison with measurements, five of nine films with much La or Zr had a calculated κ of 1.6 to 1.8 times the measured one, though two of LaLuO₃ had a third too little. So a rise in κ that comes from adding either may not be real.", "atoms_in_the_cell": {"Ge": 16, "O": 68, "Zr": 18}, "density_g_per_cm3": 4.66, "youngs_modulus_gpa": 73.565, "mean_coordination": 5.206, "mean_bond_length_angstrom": 1.984, "formation_energy_ev_per_atom": -2.717, "static_dielectric_constant": 13.31, "refractive_index": 1.933, "tauc_gap_ev": 5.3, "bulk_modulus_gpa": 45.545, "shear_modulus_gpa": 29.885, "electronic_dielectric_constant": 3.631, "hse06_gap_between_levels_at_gamma_ev": 5.108, "failures": [], "structure_from_the_learned_potential": {"cubic_cell_side_angstrom": 11.303, "positions_angstrom": {"Ge": [[6.378, 2.766, 3.8], [2.011, 0.215, 6.257], [11.026, 0.25, 9.878], [4.035, 4.329, 4.171], [8.205, 5.938, 11.268], [7.298, 11.143, 5.052], [8.177, 8.934, 3.746], [2.018, 6.478, 4.007], [1.867, 3.117, 2.331], [1.967, 0.071, 1.979], [0.718, 5.537, 1.293], [1.749, 2.63, 8.192], [8.985, 4.394, 8.513], [3.22, 1.027, 10.51], [9.148, 2.801, 4.113], [4.77, 6.807, 7.746]], "O": [[9.029, 2.681, 8.421], [2.788, 2.509, 9.696], [3.675, 6.036, 4.589], [0.328, 0.035, 6.55], [0.384, 1.58, 8.928], [2.491, 3.579, 3.939], [8.18, 5.463, 1.618], [8.064, 4.612, 10.069], [2.576, 0.127, 4.63], [0.573, 10.041, 9.608], [0.889, 7.635, 8.94], [0.934, 5.696, 10.9], [10.812, 6.379, 2.248], [3.095, 7.351, 7.876], [5.585, 7.661, 9.017], [5.14, 4.84, 2.878], [8.439, 0.011, 6.515], [8.957, 9.259, 10.08], [5.565, 11.273, 5.914], [0.625, 8.218, 0.666], [2.196, 5.851, 2.294], [10.383, 5.179, 7.917], [8.709, 10.639, 3.737], [1.348, 1.529, 2.677], [7.765, 3.896, 3.747], [4.653, 5.095, 8.201], [7.098, 8.421, 2.45], [3.187, 8.728, 10.337], [5.605, 2.149, 8.331], [2.816, 1.571, 7.134], [3.665, 6.048, 10.647], [6.364, 10.533, 8.551], [8.478, 8.148, 7.482], [9.528, 9.292, 1.506], [1.014, 5.72, 5.195], [10.325, 4.188, 3.916], [3.414, 11.138, 9.201], [0.476, 10.484, 2.367], [5.15, 3.259, 5.0], [1.498, 8.1, 3.77], [5.656, 4.126, 10.888], [4.425, 8.498, 4.025], [5.83, 2.13, 2.31], [9.662, 0.047, 8.751], [7.291, 6.593, 4.272], [1.857, 4.398, 8.2], [9.706, 6.638, 10.786], [9.31, 5.782, 5.567], [1.953, 0.366, 0.226], [4.746, 1.09, 11.294], [3.172, 3.347, 1.212], [0.467, 2.799, 6.837], [5.74, 9.62, 0.362], [0.457, 3.841, 1.615], [3.092, 10.183, 6.896], [4.92, 6.891, 1.427], [6.023, 10.962, 3.503], [7.469, 1.619, 4.63], [7.065, 7.279, 11.126], [9.552, 2.765, 5.797], [10.453, 0.602, 0.136], [5.681, 6.904, 6.291], [7.718, 11.208, 1.075], [9.601, 7.908, 3.803], [9.61, 1.77, 2.838], [7.488, 5.002, 7.651], [3.647, 10.912, 2.348], [7.236, 9.233, 5.216]], "Zr": [[2.127, 5.972, 9.307], [5.543, 7.063, 3.334], [10.848, 8.167, 10.347], [4.399, 4.862, 0.849], [10.953, 4.552, 6.0], [7.755, 9.165, 0.459], [11.255, 8.482, 2.492], [9.088, 5.783, 3.426], [8.206, 9.978, 8.174], [7.716, 6.719, 6.382], [6.048, 3.946, 8.963], [5.691, 0.238, 1.503], [4.294, 10.389, 4.41], [2.332, 9.249, 8.717], [10.153, 1.394, 7.207], [4.891, 7.894, 10.89], [9.666, 0.091, 1.872], [4.926, 0.376, 7.831]]}}, "structure_relaxed_by_dft": {"cubic_cell_side_angstrom": 11.152, "positions_angstrom": {"Ge": [[6.258, 2.848, 3.711], [2.008, 0.229, 6.118], [10.943, 0.308, 9.832], [3.872, 4.223, 4.182], [8.093, 5.786, 0.049], [7.218, 11.03, 4.935], [8.045, 8.681, 3.853], [1.978, 6.424, 3.903], [1.604, 3.204, 2.299], [1.94, 0.223, 1.964], [0.702, 5.711, 1.064], [1.763, 2.606, 7.933], [8.809, 4.124, 8.516], [3.159, 1.214, 10.313], [8.983, 2.766, 4.243], [4.644, 6.711, 7.489]], "O": [[8.968, 2.422, 8.518], [2.825, 2.722, 9.429], [3.601, 5.957, 4.544], [0.474, 10.909, 6.739], [0.471, 1.584, 8.814], [2.275, 3.591, 3.942], [8.045, 5.405, 1.724], [7.873, 4.458, 10.03], [2.426, 0.115, 4.444], [0.598, 9.895, 9.74], [0.855, 7.543, 8.808], [0.997, 5.365, 10.522], [10.733, 6.301, 2.35], [3.011, 7.359, 7.594], [5.594, 7.374, 8.793], [5.071, 4.694, 2.915], [8.417, 0.035, 6.397], [8.809, 9.027, 9.906], [5.513, 0.065, 5.799], [0.726, 7.662, 0.693], [2.209, 5.765, 2.184], [10.181, 4.975, 7.942], [8.603, 10.418, 3.685], [1.097, 1.59, 2.642], [7.66, 3.955, 3.844], [4.296, 5.039, 8.056], [7.049, 8.304, 2.427], [3.265, 8.715, 9.998], [5.54, 2.128, 8.252], [2.887, 1.605, 6.896], [3.556, 6.05, 10.487], [6.291, 10.32, 8.416], [8.485, 7.921, 7.421], [9.564, 9.146, 1.316], [0.927, 5.803, 5.123], [10.291, 4.033, 3.993], [3.207, 11.151, 8.992], [0.522, 10.339, 2.203], [4.987, 3.122, 4.964], [1.607, 8.094, 3.673], [5.439, 4.114, 10.81], [4.429, 8.391, 3.964], [5.822, 2.15, 2.209], [9.625, 11.078, 8.664], [7.375, 6.708, 4.283], [1.63, 4.378, 7.677], [9.647, 6.433, 10.758], [9.261, 5.663, 5.577], [1.885, 0.615, 0.208], [4.725, 1.124, 11.013], [3.028, 3.241, 1.271], [0.501, 2.519, 6.537], [5.665, 9.489, 0.333], [0.309, 3.993, 1.478], [3.224, 10.096, 6.678], [4.847, 6.811, 1.45], [5.947, 10.823, 3.421], [7.351, 1.667, 4.572], [6.978, 7.137, 10.976], [9.297, 2.819, 5.959], [10.251, 0.806, 0.15], [5.619, 6.637, 6.065], [7.654, 11.054, 1.062], [9.602, 7.852, 3.84], [9.432, 1.75, 2.93], [7.321, 4.756, 7.606], [3.612, 10.865, 2.268], [7.118, 9.175, 5.287]], "Zr": [[2.121, 5.843, 8.994], [5.509, 6.917, 3.349], [10.667, 8.055, 10.231], [4.166, 4.846, 0.908], [10.942, 4.468, 6.064], [7.661, 9.026, 0.488], [11.134, 8.381, 2.504], [9.115, 5.678, 3.457], [8.133, 9.779, 8.005], [7.666, 6.481, 6.416], [5.775, 3.938, 8.889], [5.624, 0.272, 1.423], [4.224, 10.273, 4.36], [2.237, 9.219, 8.494], [10.028, 1.285, 7.137], [4.858, 7.746, 10.683], [9.567, 0.147, 1.877], [4.874, 0.359, 7.712]]}}, "run_times": ["melt and quench on the learned potential PET-MAD-S 1.6 (with VASP's single points, to correct its pressure), 6 runs (99 to 102 atoms): 4,159 to 13,080 s each on 4 vCPUs (AMD EPYC, Intel Xeon).", "r²SCAN+rVV10 relaxation in VASP, 6 runs (99 to 102 atoms): 608 to 2,690 s each on 16 vCPUs (AMD EPYC).", "r²SCAN response to a field in VASP, 4 runs (99 to 102 atoms): 1,537 to 2,656 s each on 16 vCPUs (AMD EPYC, Intel Xeon).", "r²SCAN+rVV10 force constants in VASP, 4 runs (99 to 102 atoms): 868 to 1,344 s each on 16 vCPUs (AMD EPYC, Intel Xeon).", "r²SCAN+rVV10 elastic constants in VASP, 5 runs (99 to 102 atoms): 1,172 to 6,658 s each on 16 vCPUs (AMD EPYC).", "HSE06 levels in VASP, 4 runs (99 to 102 atoms): 183 to 361 s each on 16 vCPUs (AMD EPYC, Intel Xeon).", "r²SCAN optical spectrum in VASP, 4 runs (99 to 102 atoms): 819 to 1,530 s each on 16 vCPUs (AMD EPYC).", "r²SCAN+rVV10 elastic constants in VASP, with no result: 1,915 s on 16 vCPUs (AMD EPYC)."]}